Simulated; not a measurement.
{"formula": "Ba3TiNb2O9", "space_group": "P-3m1", "property": "a calculation that gave no result", "of": {"calculation": "the phonons' Boltzmann equation", "settings": {"functional": "r2SCAN+U", "temperature": 300, "grain": 100}}, "method": {"name": "the phonons' Boltzmann equation, for the crystal as relaxed in r²SCAN+U (U = 1.4 eV on Ti)", "program": "dft"}, "notes": ["The remaining notes are on the crystal's structure and ground state.", "r²SCAN+U can choose the wrong magnetic order, or give one to a crystal that really has none."], "caution": "The crystal's structure or ground state is in some doubt; see the notes after the results.", "structure": {"cell": {"a": 5.754, "c": 7.051}, "sites": [["Ba", "1a", 0, 0, 0], ["Ba", "2d", "1/3", "2/3", 0.3358], ["Ti", "1b", 0, 0, 0.5], ["Nb", "2d", "1/3", "2/3", 0.8284], ["O", "3e", 0.5, 0, 0], ["O", "6i", 0.1664, 0.8336, 0.6663]], "relaxed_in": "r²SCAN+U (U = 1.4 eV on Ti)", "starting_structure": "a calculated one from the Alexandria database"}, "ground_state": {"method": "r²SCAN+U", "program": "dft", "energy_above_hull_meV_per_atom": 0, "magnetic_order": "antiferromagnetic", "kind_of_order_is_decided_in_this_method": false}, "notes_on_the_results": {"notes": ["The conductivity isn't settled, since in 2 of the first 2 pairs of displaced supercells the electrons settled with other magnetic moments than the crystal's at rest. The supercells have other k-points and another smearing than the ground state, which can change a metal's moments too.", "The remaining notes are on the crystal's structure and ground state.", "The magnetic order is undecided, since the lowest states are too close to rank with confidence.", "The ground state's Fermi level lies about 0.8 eV above a gap of about 2.7 eV, with 4 electrons between them for every 30 atoms.", "The crystal comes out as a metal with its U, which suits insulators: a U favours moments, and an order of charges or orbitals that would open a gap can be missed."]}, "run_times": {"this_calculation": ["Drawing of randomly displaced supercells: 3 s on 4 vCPUs (AMD EPYC).", "r²SCAN+U single point, 4 runs (spin-polarised): from 3.2 min (90 atoms, 18 k-points) to 19 min (150 atoms, 12 k-points) on 16 vCPUs (AMD EPYC), summing to 36 min.", "Together these used 9.5 vCPU-hours."]}}